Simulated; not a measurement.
{"material": "amorphous In₅₂Sn₂₈Zn₂₀ oxide", "family": "amorphous oxide semiconductors", "design": {"base": "In", "second": "Sn", "second_percent": 28, "third": "Zn", "third_percent": 20, "fourth": null, "fourth_percent": 0}, "nominal_atomic_percent": {"In": 20.47, "O": 60.63, "Sn": 11.02, "Zn": 7.87}, "method": "One cell of this glass, which learned potentials quenched from the melt and DFT then relaxed. One cell's values scatter about the glass's. Springs kept the hot anions from pairing. So fast a quench leaves more disorder than a real glass has, and the composition may really crystallise or unmix. VASP then calculated the cells in r²SCAN+rVV10 at one k-point, without spin. A cell counts as relaxed if no force is over 0.15 eV/Å. A learned potential proposes how the ions follow a strain or a field, and directions in which it slides are pinned. That can leave one cell's modulus a fifth too high. The moduli are Voigt's averages, an upper bound. Neighbours are counted within 1.32 times the cation's usual distance to its three nearest anions, and their means are over the cations. The mean bond length averages each kind of bond's median. The formation energy is from the elements' crystals and molecules, whose runs had their own cutoff and k-meshes, with no correction. The electrons' responses are plain r²SCAN's. ε∞ is from our DFT code, by perturbation theory on a 3×3×3 mesh, with the cells as VASP had relaxed them. The ions' part of κ is VASP's, with Born charges from a finite field at one k-point. The spectrum is VASP's, of independent electrons on a 3×3×3 mesh, with the empty bands raised by HSE06's shift. Tauc's line is fitted where α is 30,000 to 200,000 per cm, and no gap is given where it ends well below the cells' lowest transitions. The index is at 633 nm, from our DFT code's ε∞, with that spectrum's dispersion.", "check_against_measurements": {"summary": "Against measurements on dense films and bulk glasses of oxides and oxynitrides, this method's mean error, and its root-mean-square error in a change, were: density 1% low and 5% (45 cases); Young's modulus 18% low and 21% (29 cases); index 1% high and 3% (34 cases); dielectric constant κ 3% low and 37% (76 cases); Tauc gap 13% low and 23% (31 cases, and 1 with no value). Over amorphous materials of all sorts, they were 1% high and 2% for 50 bond lengths, and 1% high and 13% for 53 coordination numbers. No formation energy or thermal conductivity was compared. Those cases had ε∞ from VASP's finite field at one k-point, so the index and κ with our DFT code's ε∞ haven't been compared with measurements.", "properties": {"density": {"bar": "met", "least_change_taken_as_resolved": "12%"}, "Young's modulus": {"bar": "missed, with an error in a change of 21% (23% among films), against a bar of 11% and 64% for predicting no change", "least_change_taken_as_resolved": "26%"}, "refractive index": {"bar": "missed, with an error in a change of 4.1% among films, against a bar of 3.5% and 19% for predicting no change", "least_change_taken_as_resolved": "7%"}, "dielectric constant κ": {"bar": "missed, with an error in a change of 37% (45% among films), against a bar of 15% and 90% for predicting no change", "least_change_taken_as_resolved": "57%"}, "mean bond length": {"bar": "missed, with an error in a change of 2.7% among films, against a bar of 2% and 22% for predicting no change", "least_change_taken_as_resolved": "4%"}, "mean coordination number": {"bar": "missed, with an error in a change of 13% (15% among films), against a bar of 10% and 69% for predicting no change", "least_change_taken_as_resolved": "17%"}}}, "atoms_in_the_cell": {"In": 20, "O": 59, "Sn": 11, "Zn": 7}, "density_g_per_cm3": 6.417, "youngs_modulus_gpa": 103.575, "mean_coordination": 5.447, "mean_bond_length_angstrom": 2.106, "formation_energy_ev_per_atom": -1.738, "static_dielectric_constant": 14.901, "refractive_index": 2.129, "bulk_modulus_gpa": 95.108, "shear_modulus_gpa": 39.278, "electronic_dielectric_constant": 4.274, "hse06_gap_between_levels_at_gamma_ev": 2.318, "failures": [], "structure_from_the_learned_potential": {"cubic_cell_side_angstrom": 10.928, "positions_angstrom": {"In": [[0.703, 6.044, 0.482], [8.659, 5.705, 1.889], [9.089, 7.465, 6.496], [7.074, 1.793, 9.382], [6.469, 7.058, 8.83], [5.365, 1.409, 1.618], [4.968, 1.565, 6.773], [10.127, 2.057, 8.117], [4.513, 10.256, 9.326], [1.139, 0.209, 0.198], [3.553, 6.529, 10.136], [9.514, 3.144, 4.781], [1.964, 0.324, 7.418], [0.492, 5.39, 3.716], [10.646, 10.711, 4.99], [0.8, 8.545, 2.88], [5.809, 3.982, 3.823], [5.541, 6.602, 2.158], [1.186, 5.232, 7.14], [9.116, 9.739, 9.83]], "O": [[3.539, 1.288, 8.523], [4.65, 0.316, 3.378], [6.611, 0.569, 5.839], [7.227, 1.674, 2.661], [5.194, 10.492, 0.571], [7.504, 7.535, 1.914], [9.954, 4.66, 0.463], [6.074, 0.183, 8.335], [2.652, 2.082, 0.336], [2.816, 9.974, 10.374], [7.51, 5.651, 10.149], [4.386, 3.016, 2.595], [6.141, 5.785, 6.821], [7.057, 8.331, 7.126], [4.583, 8.161, 8.832], [5.148, 6.034, 4.082], [9.626, 8.837, 8.03], [10.437, 6.698, 9.798], [9.777, 1.317, 3.883], [6.113, 3.105, 7.892], [3.149, 6.021, 6.374], [4.416, 5.291, 0.867], [9.954, 9.699, 3.005], [0.168, 7.032, 6.802], [0.258, 1.04, 6.552], [2.316, 7.363, 0.725], [9.747, 4.217, 3.017], [3.952, 8.538, 2.996], [8.134, 10.769, 0.461], [4.919, 5.389, 9.087], [10.46, 1.323, 1.134], [8.909, 9.701, 5.582], [10.531, 6.813, 2.205], [0.889, 1.304, 9.24], [8.031, 7.102, 4.748], [1.364, 4.293, 2.106], [8.8, 2.69, 6.664], [1.909, 9.247, 7.672], [7.319, 8.673, 9.993], [2.73, 3.73, 7.697], [0.149, 9.429, 10.267], [5.85, 2.537, 10.85], [2.042, 6.75, 8.693], [8.712, 3.037, 9.421], [1.525, 9.728, 4.593], [3.495, 0.332, 5.982], [0.272, 4.311, 5.437], [7.577, 4.093, 4.852], [4.804, 3.407, 5.667], [4.359, 8.432, 5.609], [1.839, 10.081, 1.898], [5.089, 7.93, 0.614], [0.179, 3.979, 8.612], [7.293, 9.968, 2.811], [8.701, 5.555, 7.604], [6.782, 4.818, 2.013], [8.632, 0.438, 8.485], [2.214, 4.6, 10.506], [1.744, 6.958, 3.834]], "Sn": [[3.429, 9.085, 1.142], [9.359, 4.967, 9.463], [8.915, 0.496, 2.236], [6.782, 9.203, 0.923], [3.552, 9.958, 4.457], [7.46, 4.179, 6.822], [2.21, 2.848, 9.393], [4.439, 4.711, 7.212], [0.519, 8.1, 8.6], [3.106, 3.824, 1.306], [7.625, 10.277, 7.05]], "Zn": [[6.159, 7.299, 5.477], [6.49, 0.361, 4.003], [3.453, 6.879, 4.587], [3.317, 7.904, 7.29], [10.622, 3.161, 1.571], [6.154, 4.455, 0.013], [8.404, 8.582, 3.632]]}}, "structure_relaxed_by_dft": {"cubic_cell_side_angstrom": 10.9, "positions_angstrom": {"In": [[0.691, 6.034, 0.451], [8.619, 5.719, 1.899], [9.059, 7.448, 6.437], [7.077, 1.749, 9.409], [6.492, 7.001, 8.758], [5.239, 1.418, 1.587], [5.031, 1.52, 6.741], [10.147, 2.123, 8.154], [4.573, 10.129, 9.284], [1.149, 0.213, 0.19], [3.559, 6.492, 10.104], [9.495, 3.157, 4.791], [1.979, 0.315, 7.408], [0.467, 5.411, 3.713], [10.63, 10.718, 4.959], [0.784, 8.542, 2.831], [5.835, 3.951, 3.801], [5.502, 6.61, 2.169], [1.164, 5.196, 7.153], [9.083, 9.729, 9.807]], "O": [[3.647, 1.207, 8.522], [4.606, 0.312, 3.359], [6.67, 0.556, 5.807], [7.145, 1.718, 2.62], [5.173, 10.457, 0.557], [7.468, 7.542, 1.907], [9.921, 4.68, 0.466], [6.121, 0.132, 8.309], [2.86, 1.99, 0.454], [2.827, 9.928, 10.305], [7.463, 5.676, 10.178], [4.351, 3.027, 2.655], [6.067, 5.761, 6.795], [7.033, 8.31, 7.061], [4.584, 8.057, 8.769], [5.111, 5.995, 4.079], [9.561, 8.843, 7.985], [10.341, 6.761, 9.804], [9.709, 1.336, 3.878], [6.108, 3.056, 7.89], [3.101, 5.965, 6.381], [4.372, 5.3, 0.9], [9.926, 9.717, 2.943], [0.147, 7.006, 6.792], [0.261, 1.034, 6.571], [2.296, 7.338, 0.728], [9.701, 4.229, 3.017], [3.977, 8.504, 2.962], [8.072, 10.804, 0.418], [4.884, 5.274, 9.081], [10.437, 1.333, 1.128], [8.927, 9.652, 5.528], [10.488, 6.832, 2.187], [0.992, 1.4, 9.253], [8.014, 7.064, 4.679], [1.338, 4.316, 2.106], [8.813, 2.73, 6.687], [1.899, 9.202, 7.64], [7.278, 8.667, 9.938], [2.712, 3.638, 7.704], [0.154, 9.454, 10.205], [5.773, 2.536, 10.796], [1.989, 6.703, 8.73], [8.659, 3.05, 9.453], [1.522, 9.732, 4.546], [3.529, 0.288, 5.998], [0.291, 4.304, 5.419], [7.567, 4.103, 4.865], [4.809, 3.356, 5.646], [4.332, 8.384, 5.583], [1.853, 10.072, 1.877], [5.068, 7.898, 0.568], [0.023, 4.103, 8.539], [7.279, 9.978, 2.782], [8.532, 5.65, 7.643], [6.752, 4.823, 2.011], [8.672, 0.472, 8.457], [2.23, 4.463, 10.478], [1.717, 6.978, 3.843]], "Sn": [[3.423, 9.056, 1.115], [9.289, 4.998, 9.451], [8.854, 0.537, 2.216], [6.759, 9.187, 0.906], [3.544, 9.91, 4.442], [7.426, 4.169, 6.831], [2.53, 2.707, 9.448], [4.403, 4.646, 7.185], [0.49, 8.085, 8.571], [3.089, 3.832, 1.368], [7.686, 10.236, 7.035]], "Zn": [[6.137, 7.266, 5.438], [6.452, 0.39, 3.974], [3.42, 6.821, 4.585], [3.291, 7.85, 7.256], [10.562, 3.174, 1.561], [6.114, 4.446, 0.013], [8.396, 8.585, 3.608]]}}, "run_times": ["r²SCAN response to a field in our DFT code, 4 runs (97 to 99 atoms): 27 to 30 s each on one H100."]}